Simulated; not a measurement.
{"formula": "C9H12N2O", "space_group": "P2_1", "property": "orbital make-up of the electronic states", "method": {"name": "r²SCAN+rVV10, with Löwdin's projections of the states", "program": "our DFT code", "known_error": "In our tests on 61 crystals, our DFT code and VASP agreed within 0.05 eV on a centre and 1 point on a share nine times in ten, but another choice of orbitals often changes a share by 10 to 60% of itself, and typically moves a centre by 0.1 eV, or by 0.3 for an early metal's d and 0.7 for a metal's p."}, "notes": ["Our DFT code projects the states on free atoms' orbitals, made orthogonal by Löwdin's method, and our own script averages over energy, so counts and shares are approximate.", "A shell's centre is the mean energy of the middle 80% of its filled states, over all its element's atoms, and its marks are the means around their 10% and 90% points. Its count includes its share of the bonds, so a formally empty shell has one too.", "What a shell has below the lowest energy that is counted, as in the 2s bands of N, O and F, is left out, so its count can be short.", "Energies are from the valence-band top, and states are counted down to −12 eV. A shell may have gaps between its marks, so its centre is a mean and needn't be a level. Weight in a distant band can pull a mark far out, and the centre too.", "The shares of the highest filled and the lowest empty state are means over any states that are degenerate with them. Those within 0.3 eV can differ, since a flatter band nearby can outweigh that state.", "The rest of the states lies in shells that aren't named, such as most elements' outer s, or in no orbital, as between the atoms.", "The remaining notes are on the crystal's structure and ground state.", "In a crystal of molecules, the gap in r²SCAN+rVV10 was typically 35 to 45% narrower than by G₀W₀ in our tests."], "values": {"filled_shells": {"C 2p": {"electrons_per_atom": 2.8, "centre_eV": -5.28, "lower_mark_eV": -9.3, "upper_mark_eV": -1.6}, "H 1s": {"electrons_per_atom": 0.6, "centre_eV": -6.04, "lower_mark_eV": -9.8, "upper_mark_eV": -3.5}, "O 2p": {"electrons_per_atom": 4.7, "centre_eV": -3.48, "lower_mark_eV": -7.3, "upper_mark_eV": -1.3}, "N 2p": {"electrons_per_atom": 3.8, "centre_eV": -5.56, "lower_mark_eV": -9.9, "upper_mark_eV": -0.9}}, "shares_within_0.3_eV_of_the_valence_band_top_percent": {"C 2p": 61, "N 2p": 33, "H 1s": 2, "O 2p": 1, "the rest": 2}, "shares_within_0.3_eV_of_the_conduction_band_bottom_percent": {"C 2p": 75, "N 2p": 9, "O 2p": 8, "H 1s": 3, "the rest": 6}, "shares_of_the_highest_filled_state_percent": {"C 2p": 61, "N 2p": 33, "H 1s": 2, "O 2p": 1, "the rest": 2}, "shares_of_the_lowest_empty_state_percent": {"C 2p": 74, "N 2p": 9, "O 2p": 8, "H 1s": 4, "the rest": 6}}, "structure": {"cell": {"a": 9.571, "b": 4.938, "c": 9.612, "beta": 119.17}, "sites": [["C", "2a", 0.0351, 0.0094, 0.2536], ["C", "2a", 0.096, 1, 0.4169], ["C", "2a", 0.0995, 0.8391, 0.1836], ["C", "2a", 0.2187, 0.82, 0.5117], ["C", "2a", 0.2235, 0.6613, 0.2735], ["C", "2a", 0.2734, 0.7974, 0.6849], ["C", "2a", 0.2833, 0.6475, 0.4398], ["C", "2a", 0.2965, 0.4862, 0.1988], ["C", "2a", 0.3084, 0.0268, 0.926], ["H", "2a", 0.0622, 0.6461, 0.8179], ["H", "2a", 0.0448, 0.128, 0.4721], ["H", "2a", 0.0525, 0.8452, 0.0553], ["H", "2a", 0.2438, 0.205, 0.7049], ["H", "2a", 0.2381, 0.5172, 0.0705], ["H", "2a", 0.2024, 1.055, 0.9396], ["H", "2a", 0.2872, 0.2708, 0.2204], ["H", "2a", 0.3905, 0.1938, 0.9852], ["H", "2a", 0.4244, 0.529, 0.2475], ["H", "2a", 0.3665, 0.837, 0.9813], ["H", "2a", 0.4292, 0.3202, 0.4755], ["H", "2a", 0.4262, 0.4422, 0.6397], ["O", "2a", 0.3222, 0.5782, 0.7573], ["N", "2a", 0.2648, 0.0217, 0.7592], ["N", "2a", 0.4119, 0.4821, 0.5302]], "relaxed_in": "r²SCAN+rVV10", "starting_structure": "a measured one from the Crystallography Open Database"}, "ground_state": {"method": "r²SCAN+rVV10", "program": "our DFT code", "energy_above_hull_meV_per_atom": 115, "magnetic_order": "none"}, "notes_on_the_results": {"notes": ["The remaining notes are on the crystal's structure and ground state.", "Its volume ends 7% smaller than in the measured structure from which it began. The calculation leaves out thermal and zero-point expansion."]}, "run_times": {"this_property": ["Our DFT code, r²SCAN+rVV10 single point with density of states (48 atoms, 45 k-points, 539-point k-mesh for the density of states): 78 s on 16 vCPUs (AMD EPYC)."]}}